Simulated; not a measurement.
{"formula": "RbNdSnBr6", "space_group": "P312", "property": "band gap", "method": {"name": "HSE06, without phonons or spin–orbit coupling, but for the values that name the coupling", "program": "our DFT code"}, "notes": ["HSE06's band edges were sought on its k-mesh, at points where the ground state's bands lie at or near their edges, and where its own levels pointed to a narrower gap. So a place that symmetry doesn't fix is usually taken from those bands, and is only rough.", "Real 4f levels can lie within the gap, and absorb light below it.", "Coordinates of k are in the reciprocal axes of the conventional cell.", "The remaining notes are on the crystal's structure and ground state.", "Nd is calculated as trivalent, with its 4f electrons held in the core, so their moment and levels are left out. Its PAW file is pslibrary's, regenerated with an added f projector that was set by agreement with VASP.", "The ground state's values with spin–orbit coupling are our DFT code's without it, plus the changes that VASP finds in r²SCAN, since our DFT code can't add it with our PAW files that hold 4f electrons in the core."], "caution": "The crystal's structure or ground state is in some doubt; see the notes after the results.", "structure": {"cell": {"a": 7.636, "c": 6.969}, "sites": [["Rb", "1a", 0, 0, 0], ["Nd", "1d", "1/3", "2/3", 0.5], ["Sn", "1f", "2/3", "1/3", 0.5], ["Br", "6l", 0.0071, 0.3774, 0.2598]], "relaxed_in": "r²SCAN+rVV10", "starting_structure": "a calculated one from the Alexandria database"}, "values": {"band_gap_eV": 4.12, "gap_type": "direct", "valence_top_at": "near k = (0.67, −0.33, 0.22)", "conduction_bottom_at": "near k = (0.67, −0.33, 0.22)", "least_direct_gap_eV": 4.12, "band_gap_with_spin_orbit_eV": 3.95, "least_direct_gap_with_spin_orbit_eV": 3.95}, "ground_state": {"method": "r²SCAN+rVV10", "program": "our DFT code", "energy_above_hull_meV_per_atom": 64, "band_gap_eV": 3.58, "band_gap_with_spin_orbit_eV": 3.41, "magnetic_order_without_4f_moments": "none"}, "notes_on_the_results": {"notes": ["The gap with spin–orbit coupling is HSE06's, less the 0.17 eV that the coupling takes from the gap in VASP's r²SCAN on this structure. That is only an estimate, and may be too wide, since VASP's band edges weren't searched for. The least direct gap with it is estimated in the same way. The coupling can't be added in our DFT code, since our PAW files with 4f electrons in the core are only scalar-relativistic.", "The remaining notes are on the crystal's structure and ground state.", "The ground state's band edges weren't searched for again with spin–orbit coupling, so its gap with that may be too wide."], "on_the_method": {"known_error": "In our tests on ten ionic halides to which it gave 4 to 6 eV, HSE06 was 1.1 to 2.6 eV narrower than the measured band gap."}}, "run_times": {"this_property": ["Our DFT code, HSE06 single point with band energies (9 atoms, 3×3×3 k-mesh, bands at 4 k-points): 78 s on 16 vCPUs (Intel Xeon)."]}}